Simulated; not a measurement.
{"formula": "ZnGeF6", "space_group": "P-31c", "property": "phonon spectrum", "method": {"name": "harmonic phonons by finite displacements in r²SCAN", "program": "The DFT code for the forces and phonopy 4.13 for the interpolation, with our own scripts for the force constants and sums", "known_error": "In our tests of r²SCAN on insulators without moments, the highest optical frequency at Γ, without any longitudinal shift, was typically 1.3% from the measured one (91 crystals) and the entropy at 298 K 1.2% (62), with nine in ten within about 6 and 4%, but one soft polar mode was 30% too low."}, "notes": ["The force constants are from frozen waves at 4 distinct wavevectors, on a superlattice that is at least 9 Å across.", "The LO–TO splitting is from Born charges and ε∞ found by perturbation theory with r²SCAN.", "On a superlattice under 10 Å across the displacements may be off by 5% or more, since it has few of the long waves on which they rest.", "The sums over the modes are given whether or not the crystal survives to each temperature, and leave out anharmonicity and thermal expansion.", "An instability between the calculated wavevectors could be missed, as could a weak one to a uniform strain.", "The Debye temperature is that of a Debye spectrum with the same mean frequency, and can lie far from the usual one, which rests on the sound waves.", "The dispersion's lines are in the reciprocal axes of the conventional cell, and run from Γ up to the wave that doubles the primitive cell. A point with * is interpolated, which is least sure for the lowest branches, and can make a real mode imaginary. At ζ = 0 the longitudinal modes have their shift for that direction. On a superlattice under 10 Å across, a low mode with * can be off by half or more, as one was in our test of HfVGe.", "The remaining notes are on the crystal's structure and ground state.", "The gap of a halide in r²SCAN is typically 25 to 35% too narrow, by our tests."], "caution": "The crystal's structure or ground state is in some doubt; see the notes after the results.", "structure": {"cell": {"a": 4.846, "c": 9.027}, "sites": [["Zn", "2c", "1/3", "2/3", 0.25], ["Ge", "2b", 0, 0, 0], ["F", "12i", 0.0189, 0.3124, 0.1157]], "relaxed_in": "r²SCAN", "starting_structure": "a calculated one from the Alexandria database"}, "values": {"has_imaginary_modes": false, "highest_frequency_cm-1": 690, "optical_frequencies_at_gamma_cm-1": [97, 97, 112, 112, 142, 161, 161, 162, 176, 176, 176, 194, 194, 208, 208, 228, 246, 246, 259, 267, 308, 330, 330, 340, 340, 342, 346, 351, 357, 357, 361, 361, 362, 451, 451, 487, 487, 567, 567, 589, 589, 591, 645, 652, 690], "frequencies_at_zone_boundary_cm-1": {"A": [56, 56, 56, 56, 91, 91, 141, 141, 141, 141, 186, 186, 186, 186, 186, 186, 228, 228, 228, 228, 249, 249, 321, 321, 337, 337, 337, 337, 339, 339, 358, 358, 358, 358, 360, 360, 467, 467, 467, 467, 579, 579, 579, 579, 648, 648, 689, 689], "M": [67, 82, 97, 97, 118, 122, 122, 141, 148, 152, 159, 164, 170, 173, 190, 193, 214, 224, 226, 246, 252, 259, 273, 296, 301, 307, 330, 331, 339, 355, 357, 360, 363, 378, 398, 399, 467, 475, 487, 568, 568, 570, 591, 593, 599, 632, 642, 672], "L": [81, 81, 102, 102, 111, 111, 142, 142, 145, 145, 154, 154, 175, 175, 194, 194, 220, 220, 236, 236, 252, 252, 278, 278, 310, 310, 334, 334, 346, 346, 362, 362, 370, 370, 396, 396, 470, 470, 515, 515, 580, 580, 585, 585, 635, 635, 647, 647]}, "dispersion_cm-1": {"(ζ, 0, 0)": {"ζ = 0": [0, 0, 0, 97, 99, 112, 112, 142, 161, 161, 162, 176, 176, 194, 194, 208, 208, 213, 228, 246, 246, 259, 267, 308, 330, 330, 340, 342, 346, 351, 357, 357, 357, 361, 362, 389, 451, 451, 487, 487, 567, 576, 589, 591, 645, 652, 668, 690], "ζ = 1/4*": [44, 61, 78, 98, 107, 111, 117, 142, 150, 156, 162, 172, 182, 183, 186, 191, 218, 220, 239, 240, 249, 255, 269, 301, 308, 318, 335, 340, 343, 347, 353, 362, 367, 368, 391, 391, 463, 468, 480, 513, 576, 580, 581, 590, 638, 645, 653, 672], "ζ = 1/2": [67, 82, 97, 97, 118, 122, 122, 141, 148, 152, 159, 164, 170, 173, 190, 193, 214, 224, 226, 246, 252, 259, 273, 296, 301, 307, 330, 331, 339, 355, 357, 360, 363, 378, 398, 399, 467, 475, 487, 568, 568, 570, 591, 593, 599, 632, 642, 672]}, "(ζ, ζ, 0)": {"ζ = 0": [0, 0, 0, 97, 99, 112, 112, 142, 161, 161, 162, 176, 176, 194, 194, 208, 208, 213, 228, 246, 246, 259, 267, 308, 330, 330, 340, 342, 346, 351, 357, 357, 357, 361, 362, 389, 451, 451, 487, 487, 567, 576, 589, 591, 645, 652, 668, 690], "ζ = 1/3*": [87, 98, 98, 103, 115, 116, 116, 143, 143, 154, 154, 161, 181, 181, 184, 196, 196, 234, 235, 235, 257, 257, 266, 289, 304, 305, 334, 334, 336, 348, 348, 362, 380, 380, 392, 392, 476, 476, 517, 517, 572, 586, 586, 588, 633, 640, 641, 641], "ζ = 1/2": [67, 82, 97, 97, 118, 122, 122, 141, 148, 152, 159, 164, 170, 173, 190, 193, 214, 224, 226, 246, 252, 259, 273, 296, 301, 307, 330, 331, 339, 355, 357, 360, 363, 378, 398, 399, 467, 475, 487, 568, 568, 570, 591, 593, 599, 632, 642, 672]}, "(0, 0, ζ)": {"ζ = 0": [0, 0, 0, 97, 97, 112, 112, 142, 161, 161, 162, 176, 176, 194, 194, 208, 208, 212, 228, 246, 246, 259, 308, 327, 330, 330, 340, 340, 342, 348, 351, 357, 357, 361, 361, 362, 451, 451, 487, 487, 567, 567, 589, 589, 645, 652, 687, 690], "ζ = 1/4*": [29, 29, 48, 81, 81, 125, 125, 125, 154, 154, 172, 180, 180, 191, 191, 201, 214, 214, 237, 241, 241, 256, 312, 326, 332, 332, 340, 340, 341, 341, 356, 357, 357, 360, 360, 362, 456, 456, 481, 481, 571, 571, 586, 586, 646, 651, 687, 690], "ζ = 1/2": [56, 56, 56, 56, 91, 91, 141, 141, 141, 141, 186, 186, 186, 186, 186, 186, 228, 228, 228, 228, 249, 249, 321, 321, 337, 337, 337, 337, 339, 339, 358, 358, 358, 358, 360, 360, 467, 467, 467, 467, 579, 579, 579, 579, 648, 648, 689, 689]}}, "density_of_states": {"bin_width_cm-1": 40, "percent_of_modes": [0, 3, 8, 11, 10, 7, 7, 6, 12, 9, 0, 4, 4, 1, 8, 3, 5, 0]}, "mean_frequency_cm-1": 318, "mean_frequency_by_element_cm-1": {"Zn": 184, "Ge": 314, "F": 340}, "debye_temperature_of_the_mean_frequency_K": 609, "widest_gap_cm-1": 49, "branch_groups": [{"branches": 36, "range_cm-1": [0, 402], "kinetic_energy_percent": {"F": 71, "Zn": 17, "Ge": 13}}, {"branches": 12, "range_cm-1": [451, 690], "kinetic_energy_percent": {"F": 88, "Ge": 12}}], "zero_point_energy_meV_per_atom": 59.1, "vibrational_free_energy_meV_per_atom": {"50 K": 59, "100 K": 57, "200 K": 47, "298 K": 29, "600 K": -64, "1000 K": -245}, "vibrational_entropy_J_per_K_mol_atoms": {"50 K": 1.4, "100 K": 5.3, "200 K": 14.1, "298 K": 21.4, "600 K": 36.8, "1000 K": 49.1}, "isochoric_heat_capacity_J_per_K_mol_atoms": {"50 K": 3.2, "100 K": 8.8, "200 K": 16.4, "298 K": 20.1, "600 K": 23.5, "1000 K": 24.4}, "isochoric_specific_heat_at_298_K_J_per_g_K": 0.637, "mean_on_site_force_constant_N_per_m": {"Zn": 162, "Ge": 586, "F": 162}, "rms_displacement_along_one_axis_at_298_K_Å": {"Zn": 0.088, "Ge": 0.076, "F": 0.103}, "rms_displacement_along_one_axis_at_0_K_Å": {"Zn": 0.043, "Ge": 0.036, "F": 0.06}, "rms_displacement_by_axis_at_298_K_Å": {"Zn": {"c": 0.083, "perpendicular to c": 0.091}, "Ge": {"c": 0.071, "perpendicular to c": 0.078}, "F": {"c": 0.103, "perpendicular to c": 0.104}}}, "ground_state": {"method": "r²SCAN", "program": "dft", "energy_above_hull_meV_per_atom": 10, "magnetic_order": "none"}, "notes_on_the_results": {"notes": ["The optical frequencies at Γ are without the shift of the longitudinal modes, which takes none above the highest.", "The zone's boundary is listed only where a wave doubles the cell. The softest mode there has 51% of its kinetic energy on F, 28% on Ge and 22% on Zn, and moves the atoms mostly perpendicular to c.", "The remaining notes are on the crystal's structure and ground state.", "The crystal lies 10 meV per atom above another structure of this formula, one built by analogy with a form of ZnSnF₆, in space group R-3."]}, "run_times": {"this_property": ["r²SCAN single point, 11 runs (16 atoms, 96 k-points): 16 to 36 s each on 4 vCPUs (Intel Xeon), summing to 4.1 min.", "r²SCAN single point, 32 runs (32 atoms, 48 k-points): 8 to 22 s each on 16 vCPUs, summing to 8.5 min.", "r²SCAN DFPT permittivity and Born charges with their ground state (16 atoms, 75 k-points, further k-points of its own for the field's response): 13 s on 16 vCPUs (Intel Xeon).", "phonopy, phonon spectrum and thermal properties from given force constants (16 atoms): 4 s on 4 vCPUs (AMD EPYC).", "phonopy, phonon density of states from given force constants (16 atoms): 4 s on 4 vCPUs (AMD EPYC).", "phonopy, phonon dispersion from given force constants (16 atoms): 2 s on 4 vCPUs (AMD EPYC).", "Together these used 2.6 vCPU-hours."]}}